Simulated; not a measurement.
{"formula": "Ag2HgGeSe2S2", "space_group": "Fmm2", "property": "Raman spectrum", "method": {"name": "harmonic modes at Γ, from force constants by displacements in r²SCAN+rVV10, and Born charges and Raman tensors by perturbation theory in r²SCAN, with Placzek's formula for a powder's areas at 532 nm and 300 K, off resonance", "program": "The DFT code, with our own scripts for the modes, their symmetries and their areas", "known_error": "In our tests on 40 insulators, half of 110 measured Raman lines were met within 1.4%, and nine in ten within 7%."}, "notes": ["Strongest means of largest area. Widths aren't calculated, and a narrow line may stand taller.", "A mode whose frequency is imaginary or zero has no Raman strength.", "Only a few kinds of bond are examined in naming a mode's motion, so it may also stretch others.", "A negative frequency is an imaginary one.", "The values leave out spin–orbit coupling.", "The remaining notes are on the crystal's structure and ground state.", "r²SCAN+rVV10 puts Cu's and Ag's filled d levels too high, so such a compound's gap is typically 0.6 to 1.1 eV too narrow, and can close."], "caution": "Some of these results are doubtful; see the notes after them.", "values": {"lines_allowed_by_symmetry": 21, "strongest_line_cm-1": null, "strongest_line_percent_of_area": null, "strongest_line_efficiency_1e-9_per_cm_per_sr": null, "total_efficiency_1e-9_per_cm_per_sr": null, "lines": [{"frequency_cm-1": -8, "symmetry": "B1", "area_percent_of_strongest": null, "kinetic_energy_and_motion": "Hg 49%, Ag 34%"}, {"frequency_cm-1": 17, "symmetry": "B2", "area_percent_of_strongest": null, "kinetic_energy_and_motion": "Ag 48%, Hg 35%"}, {"frequency_cm-1": 35, "symmetry": "A2", "area_percent_of_strongest": null, "kinetic_energy_and_motion": "Ag 82%"}, {"frequency_cm-1": 40, "symmetry": "A1", "area_percent_of_strongest": null, "kinetic_energy_and_motion": "Hg 62%, Ge 17%"}, {"frequency_cm-1": 59, "symmetry": "B2", "area_percent_of_strongest": null, "kinetic_energy_and_motion": "Ag 78%"}, {"frequency_cm-1": 62, "symmetry": "B1", "area_percent_of_strongest": null, "kinetic_energy_and_motion": "Ag 71%, Ge 16%"}, {"frequency_cm-1": 111, "symmetry": "B1", "area_percent_of_strongest": null, "kinetic_energy_and_motion": "Ag 41%, Se 17%"}, {"frequency_cm-1": 113, "symmetry": "B2", "area_percent_of_strongest": null, "kinetic_energy_and_motion": "Se 32%, Hg 26%, Ag 23%"}, {"frequency_cm-1": 125, "symmetry": "A1", "area_percent_of_strongest": null, "kinetic_energy_and_motion": "Ag 62%, Se 18%"}, {"frequency_cm-1": 153, "symmetry": "B1", "area_percent_of_strongest": null, "kinetic_energy_and_motion": "Se 49%, Ge 20%, Ag 17%"}, {"frequency_cm-1": 160, "symmetry": "A2", "area_percent_of_strongest": null, "kinetic_energy_and_motion": "Se 84%"}, {"frequency_cm-1": 166, "symmetry": "B2", "area_percent_of_strongest": null, "kinetic_energy_and_motion": "Se 81%"}, {"frequency_cm-1": 173, "symmetry": "A1", "area_percent_of_strongest": null, "kinetic_energy_and_motion": "Se 89%"}, {"frequency_cm-1": 224, "symmetry": "B1", "area_percent_of_strongest": null, "kinetic_energy_and_motion": "S 83%"}, {"frequency_cm-1": 235, "symmetry": "A1", "area_percent_of_strongest": null, "kinetic_energy_and_motion": "S 52%, Se 41%"}, {"frequency_cm-1": 237, "symmetry": "B2", "area_percent_of_strongest": null, "kinetic_energy_and_motion": "S 78%"}, {"frequency_cm-1": 250, "symmetry": "A1", "area_percent_of_strongest": null, "kinetic_energy_and_motion": "S 55%, Ge 24%, Se 20%"}, {"frequency_cm-1": 255, "symmetry": "B2", "area_percent_of_strongest": null, "kinetic_energy_and_motion": "Ge 53%, Se 42%; stretches Ge–Se"}, {"frequency_cm-1": 271, "symmetry": "A2", "area_percent_of_strongest": null, "kinetic_energy_and_motion": "S 92%"}, {"frequency_cm-1": 349, "symmetry": "B1", "area_percent_of_strongest": null, "kinetic_energy_and_motion": "S 70%, Ge 30%; stretches Ge–S"}, {"frequency_cm-1": 354, "symmetry": "A1", "area_percent_of_strongest": null, "kinetic_energy_and_motion": "S 75%, Ge 24%; stretches Ge–S"}], "optical_modes_by_where_symmetry_allows_them": {"Raman": "3A2", "Raman and infrared": "6A1 + 6B1 + 6B2"}, "mean_electronic_permittivity": null}, "structure": {"cell": {"a": 8.003, "b": 8.258, "c": 11.81}, "sites": [["Ag", "8b", 0.25, 0.25, 0], ["Hg", "4a", 0, 0, 0.2383], ["Ge", "4a", 0, 0, 0.7311], ["Se", "8c", 0, 0.2259, 0.855], ["S", "8d", 0.2241, 0, 0.6176]], "relaxed_in": "r²SCAN+rVV10", "starting_structure": "a calculated one from the Open Quantum Materials Database"}, "ground_state": {"method": "r²SCAN+rVV10", "program": "dft", "energy_above_hull_meV_per_atom": 28, "magnetic_order": "none"}, "notes_on_the_results": {"notes": ["In r²SCAN+rVV10 the crystal has almost no gap, so any laser would be in resonance.", "In r²SCAN+rVV10 the least direct gap is only 0.20 eV, under our limit of 0.3 eV, below which the response to a field may not be converged.", "In r²SCAN+rVV10 the least direct gap is only 0.20 eV, under our limit of 0.7 eV, below which a response of third order depends strongly on the gap, and may not be converged. So the lines' areas, the permittivity and any longitudinal frequency are unsettled, and nothing that rests on them counts as a value.", "Its lines under 50 cm⁻¹ aren't counted among the strongest, in the shares or in the efficiencies. They lie close to the laser's own line, and their areas go nearly as the inverse square of an unsure frequency. As calculated, and in percent of the strongest line above 50 cm⁻¹, those areas are 3 at 17, 22 at 35 and 107 at 40 cm⁻¹.", "By the unsettled areas, the line of largest area above 50 cm⁻¹, at 235 cm⁻¹ and of symmetry A1, has an efficiency of 32866 × 10⁻⁹ per cm and steradian, and 30% of the area of all the transverse lines above 50 cm⁻¹. Together, they have 109542 × 10⁻⁹ per cm and steradian.", "In the vibration at 235 cm⁻¹, with the largest move of an atom taken as 0.1 Å, the first-order changes of length include +0.08 Å for Ge–Se (2.37 Å long), −0.05 Å for Ag–S (2.50 Å long), +0.08 Å for Hg–S (2.63 Å long) and −0.03 Å for Ag–Se (2.64 Å long).", "With a least direct gap of only 0.20 eV in r²SCAN+rVV10, the Raman strengths are rough, and in our test a gap of 1.2 eV gave ZnO the wrong strongest line. They grow fast as a gap narrows, so any error in the gap shows in them, and a laser of 2.33 eV that is near the real gap, or above it, gives other strengths, by resonance.", "The lowest frequency is too near zero to tell whether the crystal would distort, since for such a vibration a real one under 30 cm⁻¹ can't be told from an imaginary one.", "Polar modes are given at their transverse frequencies, with only the Raman area that is scattered within about 15 cm⁻¹ of those. Their longitudinal and oblique waves scatter at other frequencies, up to 371 cm⁻¹, and are left out of the lines, the total and the shares.", "Its harmonic spectrum, by frozen waves, has a mode of 7i cm⁻¹ at Γ, so the crystal may distort at 0 K, and all of this is for the undistorted structure."]}, "run_times": {"this_property": ["r²SCAN+rVV10 finite-difference Γ-point phonons with their ground state, 2 runs (8 atoms): 2.0 min (200 k-points) and 12 min (768 k-points) on 16 vCPUs.", "r²SCAN DFPT permittivity and Born charges with their ground state (8 atoms, 200 k-points, further k-points of its own for the field's response): 63 s on 16 vCPUs (AMD EPYC).", "r²SCAN DFPT Raman tensors and χ⁽²⁾ with their ground state (8 atoms, 4×4×4 k-mesh, 8×8×8 k-mesh for the density and further k-points of its own for the field's response): 15 min on 16 vCPUs (AMD EPYC).", "Together these used 8.1 vCPU-hours."]}}